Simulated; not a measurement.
{"property": "how strain changes a hop's barrier", "host": "orthorhombic Si2N2O", "formula": "Si2N2O", "defect": "an interstitial Ag", "symbol": "Ag_i", "method": "Plane-wave PAW DFT, in a supercell of 160 sites with one k-point away from Γ, Gaussian smearing of 0.01 eV and no symmetry, at 0 K and without vibrations, dispersion or spin–orbit coupling. The starts are the lowest form and the highest saddle of the lowest path for long-range travel that a search with elastic bands had found in r²SCAN, without strain and with an older build. r²SCAN relaxed the atoms to 0.005 eV/Å without strain, and to 0.01 at each strain of the series. The saddle, to twice those forces, came from a minimum-mode search that tested its curvature and order once but not its ends, and was mostly followed by relaxations across that mode and our own Newton steps along it. HSE06 and PBEsol each moved the atoms again, without strain. Each method has its own lattice and elastic constants, and its cutoff's middle is 570 eV in r²SCAN, 510 eV in HSE06 and 510 eV in PBEsol. Each relaxed cell was searched for lower electronic states. A strained one starts from the unstrained structure and magnetic order, so another form may come lower under strain. Dipoles come from the stress less the perfect supercell's, averaged over the defect's own symmetry. Charged formation energies have Kumagai and Oba's correction, with r²SCAN's static permittivity and its slope in the strain. Their dipoles take the band edge's own slope, in place of the program's estimated offset. A barrier is a plain difference of energies.", "known_error": "This kind missed its check against measurements. The main methods missed five measured migration volumes, all small, by 93% of their mean size on average. Only one was in a host with a gap, germanium, where r²SCAN has the right sign but over twice the size. No saddle's anisotropy was checked. A migration volume can depend on the supercell's size, mostly in oxides and Ge. In r²SCAN a larger supercell changed 13 of 77 migration volumes by over 10% and 0.5 Å³, with a median of 19% among those. Ten of them were among the 32 in oxides, and two among the five in Ge.", "definitions": "Strain and stress are positive in tension. The conventional cell's a lies along x and its b in the plane of x and y, and tensors are listed as xx, yy, zz, yz, xz and xy. The elastic dipole is minus the formation energy's slope in the strain, with the atoms' chemical potentials fixed. The relaxation volume is that energy's slope in the pressure, where 1 Å³ is 6.24 meV/GPa. It's the crystal's change of volume at a fixed number of sites. An atom's listed neighbours are only its nearest, and may leave out bonds that are over about a tenth longer. A charged defect's values depend on where its electrons go, and have the Fermi level tied to the valence band's top unless they name the conduction band. Where a strain splits either edge, dipoles and slopes take its mean. The barrier is the saddle's energy over the lowest form's, which needn't lie beside it, and leaves out the defect's formation. The migration dipole is the saddle's less the mean over the lowest form's orientations, and a positive migration volume means that pressure raises the barrier. Under biaxial strain the crystal is a film on the named plane with a free face, and under uniaxial stress a bar along the named direction with free sides, both by linear elasticity.", "notes": ["This charge needn't be the stable one at a given Fermi level.", "Without strain, one such path runs only along one line, or any equivalent one, and the search found none as low that spreads further."], "host_crystal": {"space_group": "Cmc2_1", "a_b_c_Å": {"r²SCAN": [8.885, 5.501, 4.856], "HSE06": [8.887, 5.506, 4.857], "PBEsol": [8.92, 5.517, 4.864]}, "volume_per_atom_Å3": {"r²SCAN": 11.87, "HSE06": 11.88, "PBEsol": 11.97}, "bulk_modulus_GPa": {"r²SCAN": 134, "HSE06": 143, "PBEsol": 123}, "elastic_constants_in_r²SCAN_GPa": {"C11": 322, "C12": 78, "C13": 51, "C22": 245, "C23": 31, "C33": 338, "C44": 144, "C55": 64, "C66": 79}, "band_gap_eV": {"r²SCAN": 5.63, "HSE06": 6.59, "PBEsol": 4.95}, "gap_under_pressure_meV_per_GPa": {"r²SCAN": 66.4, "HSE06": 57.8, "PBEsol": 64.8}}, "lowest_form": {"charge": 1, "net_spin_μB": 0, "structure_in_r²SCAN": {"point_group_within_0.1_Å": "m", "in_words": "One Ag lies between the sites, with 2 O at 2.32 to 2.44 Å, 2 N at 2.45 Å and 1 O at 2.76 Å.", "nearest_atoms_Å": ["Ag 0.00 0.00 0.00", "O 0.00 2.31 -0.18", "O 0.00 -0.89 2.27", "N -1.92 -1.36 -0.68", "N 1.92 -1.36 -0.68", "O 0.00 -0.90 -2.60"]}, "Bader_charges_and_volumes_in_r²SCAN": "Ag +0.62 e and 17.1 Å³; the perfect host's N -2.41 e and 17.5 Å³; the perfect host's O -1.70 e and 17.9 Å³; the perfect host's Si +3.26 e and 3.0 Å³", "elastic_dipole_eV": {"r²SCAN": [-0.1, 2.3, 0.6, 0.2, 0.0, 0.0], "HSE06": [0.1, 2.6, 0.6, 0.3, 0.0, 0.0], "PBEsol": [-1.9, 0.0, -0.5, 0.3, 0.0, 0.0]}, "relaxation_volume_Å3": {"r²SCAN": 1.4, "HSE06": 1.4, "PBEsol": -0.9}, "relaxation_volume_with_the_Fermi_level_at_the_conduction_band_Å3": {"r²SCAN": 12.0, "HSE06": 10.7, "PBEsol": 9.5}}, "saddle": {"charge": 1, "net_spin_μB": 0, "structure_in_r²SCAN": {"point_group_within_0.1_Å": "m", "in_words": "One Ag lies between the sites, with 2 O at 2.18 to 2.20 Å, 1 N at 2.62 Å and 2 Si at 2.75 to 2.76 Å.", "nearest_atoms_Å": ["Ag 0.00 0.00 0.00", "O 0.00 -1.82 1.19", "O 0.00 1.67 -1.43", "N -2.44 -0.75 0.57", "Si -1.62 1.92 -1.14", "Si 1.62 1.92 -1.13"]}, "Bader_charges_and_volumes_in_r²SCAN": "Ag +0.61 e and 18.3 Å³", "elastic_dipole_eV": {"r²SCAN": [1.9, 9.7, 3.7, -3.8, 0.0, 0.0], "HSE06": [1.9, 10.0, 4.0, -3.6, 0.0, 0.0], "PBEsol": [0.5, 7.7, 2.9, -3.1, 0.0, 0.0]}, "relaxation_volume_Å3": {"r²SCAN": 6.9, "HSE06": 6.6, "PBEsol": 5.6}, "relaxation_volume_with_the_Fermi_level_at_the_conduction_band_Å3": {"r²SCAN": 17.6, "HSE06": 15.9, "PBEsol": 15.9}}, "hop": {"largest_moves_between_its_ends": "Ag by (0.0, -1.4, -2.4) Å", "barrier_eV": {"r²SCAN": 0.67, "HSE06": 0.64, "PBEsol": 0.63}, "migration_dipole_eV": {"r²SCAN": [2.0, 7.4, 3.1, -3.8, 0.0, 0.0], "HSE06": [1.8, 7.4, 3.4, -3.6, 0.0, 0.0], "PBEsol": [2.5, 7.7, 3.5, -3.1, 0.0, 0.0]}, "migration_volume_Å3": {"r²SCAN": 5.5, "HSE06": 5.2, "PBEsol": 6.5}, "slopes_of_the_barrier": {"meV_per_%_of_biaxial_strain": {"(0 0 1)": {"r²SCAN": -86, "HSE06": -82, "PBEsol": -93}}, "meV_per_%_of_strain_under_uniaxial_stress": {"[1 0 0]": {"r²SCAN": 7, "HSE06": 11, "PBEsol": 3}}}, "classical_rates_with_an_assumed_prefactor_of_1e13_per_s": {"at_400_°C": {"log10_of_hops_per_s": {"r²SCAN": 8.0, "HSE06": 8.2, "PBEsol": 8.3}, "factor_at_1_GPa_of_pressure": {"r²SCAN": 0.55, "HSE06": 0.57, "PBEsol": 0.5}, "range_of_the_methods_in_decades": 0.3}}}, "agreement_of_the_methods": "Each of the defect's volumes and slopes has 3 methods. Of the 7 that aren't close to zero, they differ on the sign of 1 (the volume of the lowest form), and their range is a median 20% of the largest size.", "series_in_r²SCAN": {"hydrostatic_pressure": {"volume_change_%": [-1.5, 0.0, 1.5], "pressure_GPa": [1.95, 0.0, -2.08], "lowest_form": {"mean_distance_from_Ag_to_its_2_nearest_O_Å": [2.349, 2.377, 2.406]}, "saddle": {"mean_distance_from_Ag_to_its_2_nearest_O_Å": [2.173, 2.189, 2.205]}, "barrier_eV": [0.737, 0.667, 0.599]}, "biaxial_strain_on_(0 0 1)": {"strain_%": [-2.0, -1.0, 0.0, 1.0, 2.0], "stress_GPa": [-6.44, -3.37, 0.0, 3.68, 7.53], "volume_change_per_unit_strain": 1.76, "lowest_form": {"mean_distance_from_Ag_to_its_2_nearest_O_Å": [2.315, 2.345, 2.377, 2.408, 2.435]}, "saddle": {"mean_distance_from_Ag_to_its_2_nearest_O_Å": [2.154, 2.173, 2.189, 2.203, 2.216]}, "barrier_eV": [0.859, 0.758, 0.667, 0.587, 0.518]}, "uniaxial_stress_along_[1 0 0]": {"strain_%": [-1.0, 0.0, 1.0], "stress_GPa": [-2.91, 0.0, 2.94], "volume_change_per_unit_strain": 0.57, "lowest_form": {"mean_distance_from_Ag_to_its_2_nearest_O_Å": [2.373, 2.377, 2.381]}, "saddle": {"mean_distance_from_Ag_to_its_2_nearest_O_Å": [2.19, 2.189, 2.186]}, "barrier_eV": [0.661, 0.667, 0.674]}}, "run_times": ["r²SCAN relaxation and search for lower states of the perfect supercell, in the DFT code (160 atoms): 101 s on 8 vCPUs (AMD EPYC).", "r²SCAN relaxation and search for lower states, in the DFT code (161 atoms): 224 s on 8 vCPUs (AMD EPYC 9755).", "r²SCAN relaxations and searches for lower states under strain of the perfect supercell, in the DFT code, 3 runs (160 atoms): 156 to 574 s each on 8 vCPUs (AMD EPYC).", "r²SCAN relaxations and searches for lower states under strain, in the DFT code (161 atoms): 1,362 s on 8 vCPUs (AMD EPYC 9755).", "r²SCAN saddle search and search for lower states, in the DFT code (161 atoms): 783 s on 8 vCPUs (AMD EPYC).", "r²SCAN saddle searches and searches for lower states under strain, in the DFT code (161 atoms): 1,629 s on 8 vCPUs (AMD EPYC 9755).", "HSE06 relaxation and search for lower states of the perfect supercell, in the DFT code (160 atoms): 24 s on one H200.", "HSE06 relaxation and search for lower states, in the DFT code (161 atoms): 25 s on one H100.", "HSE06 saddle search and search for lower states, in the DFT code (161 atoms): 36 s on one H100.", "PBEsol relaxation and search for lower states of the perfect supercell, in the DFT code (160 atoms): 53 s on 8 vCPUs (AMD EPYC).", "PBEsol relaxation and search for lower states, in the DFT code (161 atoms): 119 s on 8 vCPUs (AMD EPYC 9755).", "PBEsol saddle search and search for lower states, in the DFT code (161 atoms): 122 s on 8 vCPUs (AMD EPYC 9755)."]}